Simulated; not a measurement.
{"step": "MoO2F2* → MoOF2* + O*", "covered_by": "Al*, 16 in the cell, or 14.3 a nm²", "face": "Mo(110)", "about": "Part of a network of reactions for the thermal atomic layer deposition of Mo on itself. The slab was cut from the crystal at rev-vdW-DF2's lattice (a = 3.149 Å), and is 6.7 Å thick, with its lowest 50% of atoms held. In rev-vdW-DF2's tests of this slab with Cl, CO and an adatom, a finer k-mesh than the energies' moved an energy of adsorption by up to 0.03 eV (1.5%), a wider cell (where the site was the same) by 0.02 eV (0.8%), and more held layers by 0.02 eV (0.9%), where the percentages are of those energies' mean size. ", "method": "Plane-wave PAW DFT in our DFT code. rev-vdW-DF2 made the structures and vibrations, from starts that learned potentials proposed, and r²SCAN+rVV10, optB88-vdW and RPBE are single points on those structures. optB88-vdW is close kin to rev-vdW-DF2, so their agreement shows little. RPBE has no dispersion, so it binds large fragments too weakly, to the slab and to each other. A star marks what is adsorbed. Energies are electronic, with no zero-point energy unless they say so. PET-MAD ran with D3 dispersion. The slab is Mo64, with its lowest 32 atoms held, in a cell of 1.12 nm² by 25 Å, with a dipole correction. Its k-mesh is 2×2 shifted for structures and 3×3 for energies, which are extrapolated from a Gaussian smearing of 0.2 eV. Each energy had a search for lower electronic states. rev-vdW-DF2's also tested for a magnet, and the other methods have spin only where it found one. In a bond or a structure the slab's atoms are marked (s) and the layer's (l), and z is from the slab's highest atom under the layer alone. Atoms count as bonded within 1.22 times the sum of their covalent radii plus 0.1 Å, and hollows of different stacking aren't told apart. Wavenumbers are with the slab held still, so by the reduced mass the stretch of a bond to one of its atoms is too low, by up to about half where that atom is much the lighter. The layer is held still too, so the stretch of a heavy atom's bond to one of its light atoms can be several times too low. The layer serves as the surface. Its atoms stay near their places in the lowest arrangement found in which all touch the slab, and none of the slab's moves by over about 1.8 Å. Each energy is taken against that layer alone. Whatever the equation names is added to the whole layer. Whether such a layer would form, or last at a process's temperature, isn't tested here. Each reactant and product is at its lowest found, in a cell of its own with the whole layer.", "the_layer_alone_in_rev-vdW-DF2": {"copies_by_their_bonds": {"Al to 3 Mo": 16}, "contacts_of_bonding_length_between_copies": {"Al–Al": 48}}, "search": "The learned potential PET-MAD began 18 scans and 40 guesses with the bonds half made, and refined the lowest. DFT tried 2 of its lowest paths, and a lower one may exist. Moves between sites are taken to be faster than the step.", "known_errors": ["Against 15 barriers of small molecules on Ru, Rh, Ir and NiAl, derived from measurements (three are those of functionals that match molecular beams, one of them RPBE), the mean absolute error was 0.41 eV (46% of the mean size) in rev-vdW-DF2, 0.50 (55%) in r²SCAN+rVV10, 0.35 (39%) in optB88-vdW and 0.16 (18%) in RPBE. On average rev-vdW-DF2 put the 7 from the gas 0.56 eV (77%) too low, the 5 splittings on the surface 0.29 eV (31%) too low and the 3 recombinations 0.28 eV (22%) too high. In rev-vdW-DF2, 29 differences between them of over 0.2 eV (0.87 on average) were 58% off, and 86% had the right sign. So rev-vdW-DF2 missed our pass mark (0.2 eV and 25%, with differences under 50% off and 85% right in sign). RPBE met it. Trends between faces are barely tested. No measured case had a halogen, a precursor or a large ligand, or was on Mo or a silicide.", "In all 26 whole reactions that were checked against tabulated enthalpies (of metal halides, carbonyls and RuO₄), all four methods put the way from the gaseous precursor to the film too far uphill, by a mean 1.6 to 1.9 eV a molecule (47% to 57% of the mean size). Their spread doesn't show this error, and how it's shared among the steps is unknown.", "That check is of clean faces. Among spectators only two values were checked, water's binding among O on Ru and CO's barrier to burning among O on Rh (with 0.44 of a layer, against the measured 0.5), and the mean absolute error was 0.18 eV (20% of the mean size) in rev-vdW-DF2, 0.33 (37%) in r²SCAN+rVV10, 0.18 (21%) in optB88-vdW and 0.27 (30%) in RPBE. These are too few for a pass.", "A lower arrangement may exist. A fragment that is no step's reactant has seldom had such a start.", "Of 161 random states and tops on covered faces, a search twice as long from another seed found one lower by over 0.1 eV for 29 (18%), by 1.12 eV at most, and only a higher one for 25. It found one for 1 of the 2 that had none.", "In 14 random cases with no spin in the narrower cells, VASP's r²SCAN+rVV10 gave the saddles' heights over their two ends within 0.008 eV of this program's on average (1.0% of their mean size), and 0.04 eV at worst."], "outcome": "The top is a saddle that was converged on DFT's forces, with a negative curvature along its mode. DFT relaxations from its two sides gave the structures before and after it. Those could stop at 0.05 eV/Å, so either may be a shelf and no true minimum.", "top_above_the_reactants_eV": {"covered": {"rev-vdW-DF2": 0.4, "r²SCAN+rVV10": 0.7, "optB88-vdW": 0.42, "RPBE": 0.36, "range": "0.34 eV, 72% of their mean size (0.30 eV without RPBE)"}, "clean": {"rev-vdW-DF2": 0.22, "r²SCAN+rVV10": 0.19, "optB88-vdW": 0.18, "RPBE": 0.19}}, "top_above_the_free_molecule_eV": {"covered": {"rev-vdW-DF2": -2.86, "r²SCAN+rVV10": -3.37, "optB88-vdW": -3.09, "RPBE": -1.46, "range": "1.91 eV, 71% of their mean size (0.51 eV without RPBE)", "signs": "agree"}, "clean": {"rev-vdW-DF2": -3.84, "r²SCAN+rVV10": -4.35, "optB88-vdW": -3.9, "RPBE": -2.32}}, "rise_of_the_top_from_the_clean_face_eV": {"rev-vdW-DF2": 0.98, "r²SCAN+rVV10": 0.99, "optB88-vdW": 0.81, "RPBE": 0.87, "range": "0.18 eV, 20% of their mean size (0.18 eV without RPBE)", "signs": "agree"}, "rates": {"about": "By transition-state theory, at kT/h over the highest in free energy of the top and the two sides, with no tunnelling, diffusion or count of equivalent paths. Where two fragments meet, a constant is per site, and is to be multiplied by both coverages. The adsorbate's atoms vibrate harmonically on a rigid slab, with imaginary modes and those under 50 cm⁻¹ raised to that, which understates the entropy of what is loosely bound. They leave out the layer's own vibrations and the entropy of its arrangements. The products apart have no energy here, so no rise to them is counted.", "°C": [200, 300, 400], "forward": {"rev-vdW-DF2_zero_point_change_to_the_top_eV": -0.01, "rev-vdW-DF2_prefactor_over_the_top_at_300_°C_per_s": "5.9e+12", "log10_rate_constant_per_s": {"rev-vdW-DF2": [8.6, 9.3, 9.8], "r²SCAN+rVV10": [5.4, 6.7, 7.6], "optB88-vdW": [8.4, 9.2, 9.7], "RPBE": [9.0, 9.6, 10.1], "range": [3.6, 2.9, 2.5], "range_without_RPBE": [3.2, 2.6, 2.2]}}, "from_the_gas": {"about": "Of an ideal gas that is trapped at every collision, and then either leaves or takes this step, on 15 sites a nm².", "collisions_per_site_and_s_at_10_Pa": [6300.0, 5700.0, 5300.0], "log10_chance_per_collision": {"rev-vdW-DF2": [0.0, 0.0, 0.0], "r²SCAN+rVV10": [0.0, 0.0, 0.0], "optB88-vdW": [0.0, 0.0, 0.0], "RPBE": [0.0, 0.0, 0.0], "range": [0.0, 0.0, 0.0], "range_without_RPBE": [0.0, 0.0, 0.0]}}}, "in_rev-vdW-DF2": {"apart": {"MoO2F2*": "Mo to 3 Al; F to 1 Al; O to 3 Al; O to 2 Al"}, "along_the_path": {"before": {"eV_against_the_top_on_the_structures_mesh": -0.14, "parting_Mo1–O5_Å": 2.45, "bonded": "Mo to 4 Al; O to 2 Al; O to 3 Al"}, "top": {"eV_against_the_top_on_the_structures_mesh": 0.0, "parting_Mo1–O5_Å": 3.12, "bonded": "Mo to 3 Al; F to 1 Al; O to 2 Al; O to 3 Al"}, "after": {"eV_against_the_top_on_the_structures_mesh": -0.27, "parting_Mo1–O5_Å": 3.82, "bonded": "Mo to 3 Al; F to 1 Al; O to 2 Al; O to 3 Al"}}, "at_the_top": {"bonds_to_the_slab_Å": {"Mo1–Al(l)": [2.52, 2.68, 2.81], "F2–Al(l)": [2.31], "O4–Al(l)": [1.9, 1.94], "O5–Al(l)": [1.83, 1.86, 1.87]}, "own_bonds_Å": {"Mo1–F2": 1.96, "Mo1–F3": 1.87, "Mo1–O4": 1.93}, "bader_charge_e": -4.0, "bader_charges_e": {"Mo1": 0.55, "F2": -0.72, "F3": -0.62, "O4": -1.46, "O5": -1.75}, "work_function_eV": {"the_layer_alone": 4.59, "with_it": 4.65}, "wavenumbers_cm-1": "90i 55 81 103 127 146 216 285 345 371 431 525 527 570 628", "structure_Å": "Mo1 0.00 0.00 4.27; F2 -1.25 -1.50 4.42; F3 -0.27 1.51 5.34; O4 1.79 -0.38 3.64; O5 0.67 -2.72 2.89; Al(l) -0.74 -1.73 2.18; Al(l) -1.24 0.93 2.28; Al(l) 1.47 0.90 2.22; Al(l) 2.15 -1.72 2.35; Al(l) 0.38 -4.38 2.17"}}, "doubts": ["Some of these results are doubtful; see the notes after them."], "notes_on_the_results": {"doubts": ["In rev-vdW-DF2 1 of 6 starts of MoO2F2* didn't stay as they were. The lowest of those became MoO2F* + F*, 0.23 eV below the given state, which may be short-lived.", "On PET-MAD 56 of 112 starts of MoO2F2* broke up, so it may split as it lands. Its state is only the lowest that stayed whole.", "On PET-MAD 37 of 112 starts of MoO2F2* on the clean face broke up, so it may split as it lands. Its state is only the lowest that stayed whole."]}, "run_times": ["a search for a fragment's layers with the learned potential PET-MAD (82 atoms): 610 s on 16 vCPUs (AMD EPYC).", "anneals by molecular dynamics, and relaxations with a learned potential, and not DFT (80 atoms): 119 s on one shared H100.", "relaxations with a learned potential, and not DFT (80 atoms): 1 s on one shared H100.", "rev-vdW-DF2 relaxation of a slab in our DFT code, 3 runs (80 atoms): 33 to 48 s each on 16 vCPUs (AMD EPYC).", "rev-vdW-DF2 single point on a slab in our DFT code, with a search for lower electronic states, 4 runs (80 to 85 atoms): 21 to 437 s each on 16 vCPUs (AMD EPYC, Intel Xeon).", "a search for a fragment's poses with the learned potential PET-MAD (85 atoms): 1,017 s on 16 vCPUs (AMD EPYC).", "a search for a step's saddles with the learned potential PET-MAD (85 atoms): 1,415 s on 16 vCPUs (Intel Xeon).", "rev-vdW-DF2 search for a saddle and its ends in our DFT code, with the learned potential PET-MAD choosing the steps (85 atoms): 3,295 s on 16 vCPUs (Intel Xeon).", "r²SCAN+rVV10 single point on a slab in our DFT code, with a search for lower electronic states, 2 runs (80 to 85 atoms): 168 to 193 s each on 16 vCPUs (AMD EPYC).", "optB88-vdW single point on a slab in our DFT code, with a search for lower electronic states, 2 runs (80 to 85 atoms): 53 to 83 s each on 16 vCPUs (AMD EPYC, Intel Xeon).", "RPBE single point on a slab in our DFT code, with a search for lower electronic states, 2 runs (80 to 85 atoms): 50 to 148 s each on 16 vCPUs (AMD EPYC, Intel Xeon).", "rev-vdW-DF2 force constants of an adsorbate by finite differences in our DFT code (85 atoms): 900 s on 16 vCPUs (AMD EPYC)."]}